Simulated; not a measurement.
{"formula": "NbVCo", "space_group": "Imma", "property": "Bader charges", "method": {"name": "r²SCAN, with Bader's analysis of the density", "program": "our DFT code", "known_error": "In our tests on over 100 crystals, our DFT code's and VASP's mean charges of an element differed by 0.01 e in the median, and by about 0.3 e at most, in perchlorates, where our DFT code's match a calculation with all the electrons."}, "notes": ["A Bader charge is not an oxidation state: in a salt it's usually smaller, and in an alloy it also counts how the atoms share the space.", "Our own script averages the atoms' charges, and gives any maximum of the density on a bond between two like atoms of a non-metal or metalloid to those atoms.", "Electrons between the atoms, as in an electride, count as an atom's unless the density has a maximum there.", "The remaining notes are on the crystal's structure and ground state.", "r²SCAN puts the magnetic metals Cr, Fe and Co too low in energy beside many of their compounds, so one that has been made can seem unstable, most of all where that element is among its competing phases.", "r²SCAN can give a metal moments that are too large, or that the real one lacks, and can choose the wrong order."], "structure": {"cell": {"a": 4.818, "b": 5.018, "c": 6.834}, "sites": [["Nb", "4e", 0, 0.25, 0.6229], ["V", "4c", 0.25, 0.25, 0.25], ["Co", "4a", 0, 0, 0]], "relaxed_in": "r²SCAN", "starting_structure": "a calculated one from the Alexandria database"}, "values": {"mean_charges_e": {"Nb": 0.71, "V": 0.39, "Co": -1.1}, "mean_basin_volumes_Å3": {"Nb": 15.3, "V": 11.4, "Co": 14.6}}, "ground_state": {"method": "r²SCAN", "program": "our DFT code", "energy_above_hull_meV_per_atom": 20, "magnetic_order": "antiferromagnetic"}, "run_times": {"this_property": ["Our DFT code, r²SCAN single point with Bader charges (6 atoms, 10×10×10 k-mesh, spin-polarised): 53 s on 16 vCPUs (AMD EPYC)."]}}